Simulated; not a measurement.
{"formula": "LaZn3As3", "space_group": "R-3", "property": "relaxed structure and formation energy", "method": {"name": "r²SCAN", "program": "dft", "known_error": "On compounds other than oxides and halides in our tests, it missed measured formation enthalpies by 0.06 eV per atom and volumes by 1.6% on average. Its competing phases and elements may have used one too. Put on one zero, their energies agreed within 0.13 meV per atom in nine of ten, but about one magnetic run in fifty ended in another state."}, "notes": ["A learned potential took the relaxation's first steps, and DFT finished it. No distortion of lower symmetry was looked for, except any that an order of spins or orbitals brings, so the crystal may be unstable against one.", "The hull is built from a list of measured and predicted phases of these elements, in the same method. Most of those were relaxed by a learned potential and then loosely by DFT, which in a few left the potential's cell as it was.", "The formation energy is relative to double hcp La, hcp Zn and black As (not its usual form)."], "values": {"formation_energy_eV_per_atom": -0.722, "energy_above_hull_meV_per_atom": 0, "cohesive_energy_eV_per_atom": 3.14, "band_gap_eV": 0.97, "gap_is_direct": false, "least_direct_gap_eV": 1.03, "density_g_per_cm3": 5.85, "volume_Å3_per_atom": 22.71, "magnetic_order": "none", "dimensions_of_bonding": 3, "is_polar": false, "nearest_neighbours_Å": {"Zn–As": 2.51, "La–As": 3.05}, "neighbours": {"La": "6 As at 3.05 Å and 6 Zn (3 at 3.53 and 3 at 3.56 Å) [LaAs₆ octahedron, angles 86 to 94°]", "Zn": "4 As (1 at 2.51, 2 at 2.52 and 1 at 2.60 Å), 3 Zn (2 at 3.01 and 1 at 3.06 Å) and 2 La at 3.53 and 3.56 Å [ZnAs₄ tetrahedron]", "As": "4 Zn (1 at 2.51, 2 at 2.52 and 1 at 2.60 Å) and 2 La at 3.05 Å"}, "lowest_mixture_of_other_formulas": [{"formula": "Zn3As2", "space_group": "I4_1/acd", "share_of_atoms": 0.714, "formation_energy_eV_per_atom": -0.221, "structure_is_from": "the Materials Project"}, {"formula": "LaAs", "space_group": "Fm-3m", "share_of_atoms": 0.286, "formation_energy_eV_per_atom": -1.838, "structure_is_from": "the Materials Project"}], "energy_above_that_mixture_meV_per_atom": -40}, "measured": ["Measured on LaZn3As3 (Pnma): volume 21.41 Å³/atom (296 K, diffraction)."], "structure": {"cell": {"a": 7.203, "c": 21.233}, "sites": [["La", "6c", 0, 0, 0.1663], ["Zn", "18f", 0.0019, 0.3317, 0.9566], ["As", "18f", 0.0029, 0.3371, 0.079]], "relaxed_in": "r²SCAN", "before_relaxation": {"source": "a guess, made by putting other elements into another crystal's structure, and relaxing or resizing it with learned potentials", "space_group": "R-3", "cell": {"a": 7.229, "c": 21.225}, "sites": [["La", "6c", 0, 0, 0.1662], ["Zn", "18f", 0.0001, 0.3316, 0.9561], ["As", "18f", 0.0008, 0.3353, 0.0786]]}}, "notes_on_the_results": {"notes": ["Through its 6 As, La shares edges with 3 La and 6 Zn, and corners with 12 Zn. Through its 4 As, Zn shares edges with 2 La and 3 Zn, and corners with 4 La and 6 Zn (Zn–As–Zn 110 to 113°).", "Another structure of this formula, a measured one (COD 4326722) in space group Pnma, lies 3 meV per atom above the crystal, which counts as a tie, and its volume is about 6% smaller.", "The relaxed crystal is itself among the listed phases, one built by analogy with a form of PuZn₃As₃.", "No moments survive from a start with parallel spins.", "The band gap is indirect, from Γ to the zone-boundary point k = (0.5, 0, 0.5). The least direct gap lies at Γ. Here k is in the reciprocal axes of the conventional cell.", "At its size, the gap in r²SCAN is typically 20 to 40% too narrow, by our tests, and can be under half the real one."]}, "run_times": {"relaxation_and_ground_state": ["The learned potential PET-MAD, first guess at the structure, which DFT may not use (14 atoms): 14 s on 4 vCPUs (AMD EPYC).", "r²SCAN single point, 3 runs (14 atoms): from 16 s (128 k-points) to 18 s (50 k-points, spin-polarised) on 4 vCPUs (AMD EPYC), summing to 50 s.", "r²SCAN relaxation (14 atoms, 4×4×4 k-mesh, 5 steps): 10 s on 16 vCPUs (AMD EPYC).", "r²SCAN single point with band energies (14 atoms, 50 k-points, bands at 51 k-points): 10 s on 16 vCPUs (AMD EPYC).", "r²SCAN single point with band energies (14 atoms, 50 k-points, bands at 28 k-points): 17 s on 4 vCPUs (AMD EPYC).", "Together these used 11 vCPU-minutes."]}}